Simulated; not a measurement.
{"material": "amorphous Al₀.₈Sr₀.₂O₁.₀₂N₀.₂₅ on InP", "family": "amorphous insulators on silicon, germanium and other cubic channels", "design": {"channel": "InP", "host": "Al", "guest": "Sr", "share": 0.2, "nitrogen": 0.2}, "what": "one periodic stack of amorphous Al₀.₈Sr₀.₂O₁.₀₂N₀.₂₅ and InP(001), with two interfaces", "formula": "Al60In48Sr15N22O84P40", "method": "A stack is periodic, with two abrupt interfaces on InP(001), and has no native oxide, interlayer, hydrogen or fixed charge. Both of the channel's faces end in In. The insulator has just enough extra anions to take the electrons of the faces' cut bonds. The insulator was melted and quenched between the faces by the learned potential PET-MAD, with every mass set to 25 u, under restraints that keep the channel whole, its back bonds free of anions, the anions apart and the film unpolarised. Then r²SCAN relaxed it for up to about eight steps at one k-point, with the channel's inner planes held, and lined up the two sides by the potentials at their atoms. The insulator's edges are medians over 6 cells of the glass alone, which PET-MAD quenched and r²SCAN relaxed. They are from PBE0 with 1/ε∞ of exact exchange, in one snapshot of PET-MAD's zero-point and 300 K vibrations. The channel's edges are HSE06's at r²SCAN's lattice, with the valence edge raised as spin–orbit coupling raises r²SCAN's. The code is our DFT code, but for the channel's lattice and spin–orbit shift and the glass's ε∞, which are VASP's.", "check_against_measurements": {"summary": "This method failed its check, against internal photoemission from one group on 12 channels and photoemission from seven groups on silicon. Between channels, a change in the insulator's conduction edge over the channel's valence edge was 0.68 eV off (root mean square), where 0.5 was allowed and predicting no change gives 0.70. A change of insulator was 0.69 eV off for electrons, against 0.64, and 0.87 for holes, against 0.92. Without silica, both were about twice as far off as predicting no change. Against internal photoemission, the conduction edges of insulators other than silica lay 0.5 eV too low on silicon, on average, and 0.5 eV too high on germanium. Barriers for holes were 0.7 eV too high on average, and Al₂O₃'s and HfO₂'s on silicon 0.9 to 2.3 eV too high. Nine of the alloy channels weren't compared, SiGe among them. The channel's gap, which the barrier for electrons subtracts, is unchecked, as are the density, the permittivity and the bonds.", "properties": {}}, "caveats": ["The potential feels no long-range field, and it sets where the ions near the interface end up, and so the interface's dipole. Melting eight pairs again in r²SCAN moved their mean barriers by up to 0.7 eV, and the standard errors leave that out.", "A stack has a gap if r²SCAN gives it over 0.3 eV at its one k-point. The others are averaged in, and the mean is unsound if they are the majority.", "By our own rule, a cell is partly crystallised if its cations' strongest Bragg peak is over half a perfect crystal's. Glassy ones have 0.15 to 0.4 of it, and some lie between.", "The hybrid's gaps of these glasses can miss those of real films by about 2 eV either way. Silica's is 9.9 eV against a measured 8.9 (Afanas'ev and Stesmans, 2000)."], "against_photoemission": "This very pair wasn't compared. In the check's Al₂O₃ on InP, the insulator's conduction edge over the channel's valence edge is within 0.1 eV of one group's measured value, and the barrier for holes is 1.08 eV above what follows from that group's gap of the insulator. Nitrogen moves the valence edge, and this design may miss by another amount.", "this_stack": {"electron_barrier_ev": 2.394, "hole_barrier_ev": 1.769, "r2scan_gap_at_one_k_point_ev": 1.056}, "mean_of_all_stacks": {"electron_barrier_ev": 2.385, "hole_barrier_ev": 1.777, "percent_with_a_gap": 80.0}, "partly_crystallised": false, "strongest_bragg_peak_of_the_cations": 0.118, "mean_atom_of_the_channel_faces": {"bonds_to_insulator_anions": 2.062, "bonds_to_insulator_cations": 0.375, "bonds_along_the_face": 0.0, "share_with_under_four_bonds": 0.062}, "largest_force_left_ev_angstrom": 0.08, "quench_ps": 13.8, "structure_from_learned_potential": {"lattice_angstrom": [[11.81, 0.0, 0.0], [0.0, 11.81, 0.0], [0.0, 0.0, 34.526]], "sites_fractional": [["In", 0.9893, 0.0387, 0.4433], ["In", 0.238, 0.2181, 0.4328], ["In", 0.0401, 0.5098, 0.4203], ["In", 0.2363, 0.7544, 0.4113], ["In", 0.5213, 0.012, 0.4186], ["In", 0.7197, 0.2461, 0.4311], ["In", 0.5102, 0.5247, 0.4307], ["In", 0.7544, 0.7424, 0.4259], ["P", 0.149, 0.3639, 0.3834], ["P", 0.3741, 0.1247, 0.3833], ["P", 0.1046, 0.9007, 0.3882], ["P", 0.3829, 0.629, 0.3801], ["P", 0.6193, 0.3844, 0.3868], ["P", 0.8683, 0.1368, 0.3903], ["P", 0.6401, 0.8746, 0.3836], ["P", 0.8869, 0.6242, 0.3852], ["In", 0.0022, 0.2532, 0.344], ["In", 0.2463, 1.0, 0.3417], ["In", 0.0027, 0.7579, 0.3422], ["In", 0.2565, 0.5007, 0.3405], ["In", 0.4998, 0.2549, 0.3419], ["In", 0.7605, 0.0092, 0.342], ["In", 0.5054, 0.7546, 0.34], ["In", 0.7528, 0.5009, 0.3427], ["P", 0.125, 0.125, 0.2993], ["P", 0.375, 0.375, 0.2993], ["P", 0.125, 0.625, 0.2993], ["P", 0.375, 0.875, 0.2993], ["P", 0.625, 0.125, 0.2993], ["P", 0.875, 0.375, 0.2993], ["P", 0.625, 0.625, 0.2993], ["P", 0.875, 0.875, 0.2993], ["In", 0.0, 0.0, 0.2565], ["In", 0.25, 0.25, 0.2565], ["In", 0.0, 0.5, 0.2565], ["In", 0.25, 0.75, 0.2565], ["In", 0.5, 0.0, 0.2565], ["In", 0.75, 0.25, 0.2565], ["In", 0.5, 0.5, 0.2565], ["In", 0.75, 0.75, 0.2565], ["P", 0.125, 0.375, 0.2138], ["P", 0.375, 0.125, 0.2138], ["P", 0.125, 0.875, 0.2138], ["P", 0.375, 0.625, 0.2138], ["P", 0.625, 0.375, 0.2138], ["P", 0.875, 0.125, 0.2138], ["P", 0.625, 0.875, 0.2138], ["P", 0.875, 0.625, 0.2138], ["In", 0.0, 0.25, 0.171], ["In", 0.25, 0.0, 0.171], ["In", 0.0, 0.75, 0.171], ["In", 0.25, 0.5, 0.171], ["In", 0.5, 0.25, 0.171], ["In", 0.75, 0.0, 0.171], ["In", 0.5, 0.75, 0.171], ["In", 0.75, 0.5, 0.171], ["P", 0.125, 0.125, 0.1283], ["P", 0.375, 0.375, 0.1283], ["P", 0.125, 0.625, 0.1283], ["P", 0.375, 0.875, 0.1283], ["P", 0.625, 0.125, 0.1283], ["P", 0.875, 0.375, 0.1283], ["P", 0.625, 0.625, 0.1283], ["P", 0.875, 0.875, 0.1283], ["In", 0.0002, 0.0011, 0.0837], ["In", 0.2459, 0.257, 0.0844], ["In", 0.998, 0.5047, 0.0838], ["In", 0.2455, 0.7575, 0.0845], ["In", 0.5017, 0.9998, 0.0844], ["In", 0.755, 0.2466, 0.0847], ["In", 0.501, 0.4987, 0.0864], ["In", 0.7521, 0.7528, 0.0874], ["P", 0.1273, 0.3893, 0.0391], ["P", 0.3742, 0.129, 0.0437], ["P", 0.1305, 0.889, 0.0383], ["P", 0.3758, 0.6272, 0.0451], ["P", 0.6338, 0.3802, 0.0448], ["P", 0.8756, 0.1228, 0.0367], ["P", 0.6513, 0.8895, 0.0423], ["P", 0.8662, 0.6326, 0.0422], ["In", 0.0054, 0.2519, 0.9975], ["In", 0.2263, 0.0517, 0.9935], ["In", 0.9842, 0.7619, 0.0008], ["In", 0.2755, 0.4991, 0.9944], ["In", 0.5102, 0.2511, 0.003], ["In", 0.7486, 0.0161, 0.9843], ["In", 0.5211, 0.7488, 0.0118], ["In", 0.7288, 0.5164, 0.9943], ["N", 0.8612, 0.76, 0.8758], ["O", 0.7052, 0.4025, 0.5578], ["O", 0.3502, 0.3342, 0.8167], ["O", 0.1979, 0.8581, 0.5746], ["O", 0.8745, 0.4801, 0.884], ["Al", 0.5146, 0.7268, 0.5598], ["O", 0.0682, 0.4126, 0.9258], ["N", 0.261, 0.2785, 0.8944], ["Al", 0.9801, 0.5531, 0.7094], ["O", 0.5542, 0.4572, 0.6763], ["O", 0.6313, 0.7566, 0.5933], ["O", 0.3665, 0.2478, 0.4781], ["O", 0.8674, 0.9808, 0.4821], ["N", 0.0372, 0.6715, 0.6843], ["O", 0.6179, 0.6934, 0.882], ["O", 0.4967, 0.4983, 0.9009], ["Al", 0.163, 0.5291, 0.9129], ["O", 0.4563, 0.8287, 0.5299], ["Al", 0.5242, 0.9666, 0.855], ["O", 0.8236, 0.5633, 0.6982], ["Sr", 0.5079, 0.2939, 0.875], ["Sr", 0.3329, 0.2048, 0.718], ["Al", 0.6751, 0.3984, 0.5084], ["O", 0.5393, 0.2044, 0.6908], ["Al", 0.52, 0.7427, 0.8064], ["Al", 0.1081, 0.0032, 0.8456], ["O", 0.2272, 0.7854, 0.6489], ["O", 0.01, 0.213, 0.8844], ["O", 0.0548, 0.0447, 0.5538], ["Al", 0.3375, 0.1304, 0.8267], ["O", 0.0098, 0.4911, 0.756], ["N", 0.1937, 0.5025, 0.5943], ["Al", 0.365, 0.871, 0.4919], ["Al", 0.714, 0.7905, 0.8628], ["O", 0.3605, 0.497, 0.4656], ["Sr", 0.8288, 0.0928, 0.8711], ["O", 0.6806, 0.7635, 0.8095], ["Al", 0.3563, 0.7145, 0.6322], ["O", 0.7904, 0.8007, 0.7335], ["Al", 0.9754, 0.0854, 0.7707], ["O", 0.6395, 0.3854, 0.9552], ["Al", 0.9477, 0.7832, 0.6597], ["O", 0.6438, 0.2051, 0.7802], ["Al", 0.4676, 0.1349, 0.4887], ["O", 0.9943, 0.9549, 0.8736], ["Al", 0.3118, 0.9804, 0.904], ["O", 0.6146, 0.9418, 0.7599], ["O", 0.5949, 0.1381, 0.457], ["Al", 0.8833, 0.4097, 0.4933], ["N", 0.3508, 0.0868, 0.631], ["Al", 0.7145, 0.2626, 0.9426], ["Al", 0.4083, 0.3857, 0.4966], ["N", 0.8219, 0.4225, 0.6194], ["O", 0.8393, 0.6304, 0.5686], ["N", 0.8382, 0.9888, 0.7752], ["Sr", 0.2555, 0.9168, 0.7608], ["O", 0.6712, 0.938, 0.8582], ["N", 0.3938, 0.478, 0.7433], ["Al", 0.2419, 0.3746, 0.8533], ["O", 0.2477, 0.945, 0.508], ["O", 0.5956, 0.626, 0.534], ["Al", 0.1135, 0.2639, 0.9145], ["O", 0.3866, 0.4139, 0.5455], ["O", 0.435, 0.9926, 0.4706], ["Al", 0.846, 0.4299, 0.6702], ["O", 0.5626, 0.5959, 0.9742], ["Al", 0.7878, 0.7562, 0.5905], ["N", 0.0273, 0.8227, 0.9483], ["O", 0.4737, 0.1068, 0.8448], ["O", 0.4645, 0.9538, 0.9019], ["O", 0.4855, 0.6076, 0.8246], ["Al", 0.2056, 0.1238, 0.6375], ["O", 0.0057, 0.8057, 0.6128], ["O", 0.2473, 0.6133, 0.5252], ["O", 0.657, 0.4476, 0.8432], ["O", 0.9432, 0.2216, 0.7453], ["Sr", 0.0649, 0.2418, 0.5477], ["Al", 0.41, 0.4786, 0.6909], ["N", 0.4495, 0.835, 0.6288], ["O", 0.8134, 0.875, 0.5581], ["Al", 0.9164, 0.4304, 0.9321], ["O", 0.6151, 0.2987, 0.6213], ["Sr", 0.0697, 0.6591, 0.5624], ["N", 0.9958, 0.3942, 0.6875], ["O", 0.6079, 0.7735, 0.6905], ["O", 0.2291, 0.5565, 0.7892], ["Al", 0.5732, 0.5622, 0.8631], ["O", 0.7913, 0.7539, 0.4864], ["Al", 0.2529, 0.4794, 0.6398], ["Al", 0.3101, 0.5359, 0.5628], ["O", 0.8701, 0.5375, 0.9613], ["Al", 0.4375, 0.9737, 0.6511], ["Al", 0.1388, 0.8671, 0.6198], ["O", 0.4533, 0.8503, 0.8336], ["O", 0.0757, 0.6463, 0.8975], ["O", 0.3338, 0.7521, 0.463], ["N", 0.347, 0.0801, 0.9465], ["Al", 0.0519, 0.2684, 0.6602], ["Al", 0.151, 0.7444, 0.9322], ["Sr", 0.4491, 0.734, 0.9212], ["Al", 0.513, 0.4659, 0.95], ["N", 0.2344, 0.6162, 0.9501], ["N", 0.3208, 0.5961, 0.6676], ["O", 0.8241, 0.9662, 0.9326], ["O", 0.5515, 0.3958, 0.483], ["Al", 0.191, 0.6893, 0.6874], ["O", 0.0698, 0.0211, 0.7383], ["O", 0.2453, 0.5137, 0.8714], ["Al", 0.0441, 0.0405, 0.6876], ["O", 0.3372, 0.3714, 0.6603], ["Al", 0.8408, 0.2004, 0.7048], ["Sr", 0.6128, 0.534, 0.6091], ["N", 0.1105, 0.3719, 0.8225], ["N", 0.6148, 0.1327, 0.9606], ["Al", 0.6946, 0.641, 0.4978], ["N", 0.3975, 0.3602, 0.9667], ["Al", 0.5262, 0.8495, 0.728], ["O", 0.3127, 0.1023, 0.7792], ["Al", 0.6028, 0.0702, 0.688], ["Al", 0.7498, 0.707, 0.693], ["Al", 0.7459, 0.3006, 0.5968], ["O", 0.4731, 0.9764, 0.7027], ["Sr", 0.2524, 0.7034, 0.843], ["O", 0.1093, 0.1481, 0.4633], ["N", 0.7431, 0.0775, 0.7107], ["Al", 0.4938, 0.0148, 0.95], ["O", 0.601, 0.9894, 0.6442], ["O", 0.0045, 0.6169, 0.8262], ["Sr", 0.5808, 0.3943, 0.7777], ["N", 0.4537, 0.7479, 0.7582], ["O", 0.7559, 0.3206, 0.6909], ["Sr", 0.7196, 0.0825, 0.5256], ["O", 0.6237, 0.6451, 0.4514], ["Sr", 0.3709, 0.9753, 0.5681], ["Sr", 0.9625, 0.8112, 0.8124], ["O", 0.9804, 0.398, 0.4585], ["O", 0.2483, 0.0463, 0.8614], ["O", 0.1513, 0.1696, 0.6842], ["Al", 0.1233, 0.9247, 0.5353], ["Al", 0.6076, 0.8311, 0.64], ["Al", 0.6114, 0.32, 0.6719], ["O", 0.2545, 0.8378, 0.9082], ["Al", 0.6975, 0.0813, 0.7638], ["N", 0.9385, 0.9273, 0.6803], ["O", 0.8636, 0.2984, 0.9532], ["Al", 0.0808, 0.5117, 0.8022], ["O", 0.0243, 0.8238, 0.517], ["Sr", 0.912, 0.0171, 0.6071], ["Al", 0.282, 0.4145, 0.7758], ["N", 0.1486, 0.2005, 0.9635], ["O", 0.4918, 0.8762, 0.9704], ["Sr", 0.4289, 0.2602, 0.5965], ["O", 0.8645, 0.2931, 0.8295], ["O", 0.7687, 0.5101, 0.4933], ["O", 0.1231, 0.236, 0.6156], ["N", 0.7903, 0.7575, 0.6449], ["Al", 0.7818, 0.3759, 0.86], ["Al", 0.3455, 0.6305, 0.7532], ["O", 0.1447, 0.8827, 0.8171], ["O", 0.7176, 0.269, 0.8914], ["O", 0.4131, 0.6365, 0.5872], ["O", 0.1174, 0.0022, 0.6408], ["O", 0.774, 0.2956, 0.4882], ["O", 0.9418, 0.1633, 0.6681], ["Al", 0.9258, 0.87, 0.9111], ["Al", 0.0427, 0.3472, 0.7393], ["Al", 0.009, 0.2641, 0.8365], ["Al", 0.2735, 0.6166, 0.477], ["Al", 0.3046, 0.2399, 0.9441], ["Al", 0.8383, 0.9456, 0.7178], ["O", 0.158, 0.6219, 0.4439], ["O", 0.0365, 0.1159, 0.8161], ["O", 0.94, 0.4191, 0.5398], ["O", 0.1896, 0.3371, 0.7448], ["Al", 0.731, 0.8642, 0.777], ["O", 0.8053, 0.1794, 0.5779], ["Al", 0.9398, 0.6237, 0.8738], ["O", 0.5029, 0.1353, 0.5372], ["Al", 0.8814, 0.8569, 0.5118], ["Al", 0.8454, 0.4834, 0.5722], ["O", 0.2371, 0.7198, 0.7337]]}, "structure_after_r2scan": {"lattice_angstrom": [[11.81, 0.0, 0.0], [0.0, 11.81, 0.0], [0.0, 0.0, 34.526]], "sites_fractional": [["In", 0.9809, 0.0231, 0.4453], ["In", 0.2241, 0.2077, 0.4353], ["In", 0.0299, 0.5016, 0.4198], ["In", 0.2305, 0.7429, 0.412], ["In", 0.5096, 0.0014, 0.4183], ["In", 0.7095, 0.2296, 0.4317], ["In", 0.5003, 0.5106, 0.4301], ["In", 0.7428, 0.732, 0.4266], ["P", 0.1443, 0.3566, 0.3843], ["P", 0.3656, 0.1221, 0.3846], ["P", 0.1024, 0.8937, 0.3895], ["P", 0.3789, 0.6224, 0.3798], ["P", 0.6167, 0.375, 0.3873], ["P", 0.8652, 0.1279, 0.3916], ["P", 0.6353, 0.869, 0.3838], ["P", 0.8803, 0.6207, 0.3852], ["In", 0.9974, 0.2482, 0.3445], ["In", 0.2425, 0.9956, 0.3421], ["In", 0.9992, 0.7543, 0.3425], ["In", 0.2509, 0.4947, 0.3406], ["In", 0.4951, 0.2499, 0.3423], ["In", 0.7571, 0.005, 0.3424], ["In", 0.5013, 0.7503, 0.34], ["In", 0.7481, 0.496, 0.3428], ["P", 0.125, 0.125, 0.2993], ["P", 0.375, 0.375, 0.2993], ["P", 0.125, 0.625, 0.2993], ["P", 0.375, 0.875, 0.2993], ["P", 0.625, 0.125, 0.2993], ["P", 0.875, 0.375, 0.2993], ["P", 0.625, 0.625, 0.2993], ["P", 0.875, 0.875, 0.2993], ["In", 0.0, 0.0, 0.2565], ["In", 0.25, 0.25, 0.2565], ["In", 0.0, 0.5, 0.2565], ["In", 0.25, 0.75, 0.2565], ["In", 0.5, 0.0, 0.2565], ["In", 0.75, 0.25, 0.2565], ["In", 0.5, 0.5, 0.2565], ["In", 0.75, 0.75, 0.2565], ["P", 0.125, 0.375, 0.2138], ["P", 0.375, 0.125, 0.2138], ["P", 0.125, 0.875, 0.2138], ["P", 0.375, 0.625, 0.2138], ["P", 0.625, 0.375, 0.2138], ["P", 0.875, 0.125, 0.2138], ["P", 0.625, 0.875, 0.2138], ["P", 0.875, 0.625, 0.2138], ["In", 0.0, 0.25, 0.171], ["In", 0.25, 0.0, 0.171], ["In", 0.0, 0.75, 0.171], ["In", 0.25, 0.5, 0.171], ["In", 0.5, 0.25, 0.171], ["In", 0.75, 0.0, 0.171], ["In", 0.5, 0.75, 0.171], ["In", 0.75, 0.5, 0.171], ["P", 0.125, 0.125, 0.1283], ["P", 0.375, 0.375, 0.1283], ["P", 0.125, 0.625, 0.1283], ["P", 0.375, 0.875, 0.1283], ["P", 0.625, 0.125, 0.1283], ["P", 0.875, 0.375, 0.1283], ["P", 0.625, 0.625, 0.1283], ["P", 0.875, 0.875, 0.1283], ["In", 0.9998, 0.999, 0.0833], ["In", 0.2462, 0.2548, 0.0839], ["In", 0.9976, 0.5037, 0.0838], ["In", 0.2465, 0.7552, 0.0844], ["In", 0.5014, 0.9977, 0.084], ["In", 0.7558, 0.2442, 0.0846], ["In", 0.4997, 0.4988, 0.0864], ["In", 0.7538, 0.7506, 0.087], ["P", 0.1221, 0.3835, 0.0394], ["P", 0.3675, 0.1194, 0.0436], ["P", 0.1259, 0.88, 0.0381], ["P", 0.3695, 0.6199, 0.0445], ["P", 0.627, 0.3723, 0.0458], ["P", 0.8676, 0.1135, 0.0371], ["P", 0.6447, 0.8802, 0.0418], ["P", 0.8601, 0.6229, 0.042], ["In", 0.9982, 0.2432, 0.999], ["In", 0.2176, 0.0373, 0.9934], ["In", 0.9808, 0.7494, 0.0009], ["In", 0.2693, 0.4884, 0.9938], ["In", 0.5049, 0.2405, 0.0033], ["In", 0.7394, 1.0, 0.9839], ["In", 0.5157, 0.7374, 0.0103], ["In", 0.7178, 0.5028, 0.9942], ["N", 0.8513, 0.7393, 0.8751], ["O", 0.6913, 0.3768, 0.5568], ["O", 0.3264, 0.2878, 0.8174], ["O", 0.1855, 0.8266, 0.5749], ["O", 0.8603, 0.4601, 0.8838], ["Al", 0.5012, 0.7012, 0.5591], ["O", 0.0546, 0.3955, 0.927], ["N", 0.2464, 0.2654, 0.8975], ["Al", 0.9613, 0.5203, 0.7091], ["O", 0.5374, 0.4241, 0.6747], ["O", 0.6149, 0.7287, 0.5938], ["O", 0.3557, 0.2293, 0.4795], ["O", 0.8602, 0.9609, 0.4841], ["N", 0.0197, 0.6402, 0.6855], ["O", 0.6108, 0.6659, 0.8822], ["O", 0.489, 0.4705, 0.9005], ["Al", 0.1518, 0.5101, 0.9124], ["O", 0.4479, 0.8079, 0.53], ["Al", 0.5113, 0.9452, 0.8531], ["O", 0.8037, 0.531, 0.6984], ["Sr", 0.4938, 0.2688, 0.8739], ["Sr", 0.3157, 0.1744, 0.7144], ["Al", 0.6664, 0.3786, 0.5072], ["O", 0.5242, 0.1735, 0.6901], ["Al", 0.5044, 0.7158, 0.8068], ["Al", 0.0978, 0.9813, 0.8446], ["O", 0.2088, 0.7528, 0.6494], ["O", 0.9987, 0.1912, 0.8855], ["O", 0.0432, 0.0123, 0.5545], ["Al", 0.3265, 0.1168, 0.8213], ["O", 0.9922, 0.458, 0.7558], ["N", 0.1822, 0.4789, 0.5942], ["Al", 0.3574, 0.8511, 0.4918], ["Al", 0.7028, 0.7655, 0.8619], ["O", 0.3526, 0.4785, 0.4653], ["Sr", 0.816, 0.0695, 0.8704], ["O", 0.6657, 0.7328, 0.8095], ["Al", 0.3379, 0.6838, 0.632], ["O", 0.7745, 0.7672, 0.733], ["Al", 0.9573, 0.058, 0.7701], ["O", 0.6277, 0.3657, 0.9572], ["Al", 0.9324, 0.7511, 0.6596], ["O", 0.6354, 0.1727, 0.7795], ["Al", 0.4551, 0.1154, 0.4894], ["O", 0.9852, 0.9341, 0.8735], ["Al", 0.3001, 0.9693, 0.9021], ["O", 0.5989, 0.9084, 0.7597], ["O", 0.5855, 0.1212, 0.4588], ["Al", 0.8751, 0.3959, 0.4928], ["N", 0.3329, 0.0592, 0.6321], ["Al", 0.704, 0.2454, 0.9425], ["Al", 0.4009, 0.3676, 0.4964], ["N", 0.8047, 0.3911, 0.619], ["O", 0.8226, 0.6036, 0.5696], ["N", 0.8227, 0.9561, 0.7745], ["Sr", 0.2369, 0.8898, 0.7582], ["O", 0.658, 0.9128, 0.8574], ["N", 0.3805, 0.4417, 0.7435], ["Al", 0.2245, 0.3495, 0.8541], ["O", 0.2367, 0.9187, 0.5084], ["O", 0.5822, 0.6022, 0.533], ["Al", 0.1001, 0.2457, 0.9158], ["O", 0.3791, 0.3927, 0.5456], ["O", 0.4237, 0.9741, 0.4703], ["Al", 0.8269, 0.3991, 0.6697], ["O", 0.5515, 0.5789, 0.9742], ["Al", 0.7717, 0.7291, 0.5913], ["N", 0.0198, 0.8068, 0.948], ["O", 0.4601, 0.0836, 0.8413], ["O", 0.4535, 0.9424, 0.9008], ["O", 0.4654, 0.5852, 0.8272], ["Al", 0.1853, 0.0938, 0.6362], ["O", 0.9903, 0.7734, 0.6127], ["O", 0.2342, 0.5873, 0.5244], ["O", 0.6444, 0.4236, 0.8409], ["O", 0.9231, 0.1919, 0.7446], ["Sr", 0.0331, 0.2091, 0.5466], ["Al", 0.3946, 0.4453, 0.6907], ["N", 0.43, 0.8051, 0.63], ["O", 0.7996, 0.8486, 0.5589], ["Al", 0.9032, 0.4132, 0.932], ["O", 0.5996, 0.2655, 0.6194], ["Sr", 0.0538, 0.6263, 0.5613], ["N", 0.9766, 0.3631, 0.6869], ["O", 0.59, 0.7407, 0.6904], ["O", 0.2157, 0.5218, 0.7886], ["Al", 0.5615, 0.537, 0.8624], ["O", 0.7786, 0.7363, 0.4872], ["Al", 0.238, 0.45, 0.6394], ["Al", 0.297, 0.5114, 0.5622], ["O", 0.8588, 0.52, 0.9618], ["Al", 0.4181, 0.9436, 0.6518], ["Al", 0.123, 0.8349, 0.6195], ["O", 0.4424, 0.8224, 0.8356], ["O", 0.064, 0.6272, 0.8967], ["O", 0.3288, 0.7316, 0.4634], ["N", 0.3367, 0.0665, 0.9462], ["Al", 0.0304, 0.2375, 0.6588], ["Al", 0.1417, 0.7283, 0.9301], ["Sr", 0.4413, 0.7241, 0.9178], ["Al", 0.5032, 0.4481, 0.9498], ["N", 0.2239, 0.6006, 0.949], ["N", 0.3058, 0.5648, 0.6682], ["O", 0.8138, 0.9454, 0.9329], ["O", 0.5431, 0.3748, 0.482], ["Al", 0.1737, 0.6565, 0.6877], ["O", 0.052, 0.9935, 0.7382], ["O", 0.2316, 0.4907, 0.8705], ["Al", 0.0274, 0.0099, 0.6871], ["O", 0.3191, 0.3403, 0.6601], ["Al", 0.8217, 0.1687, 0.704], ["Sr", 0.5912, 0.5021, 0.6066], ["N", 0.0961, 0.3452, 0.8231], ["N", 0.6061, 0.1173, 0.961], ["Al", 0.6826, 0.6221, 0.4973], ["N", 0.3869, 0.3473, 0.9689], ["Al", 0.5083, 0.8168, 0.7278], ["O", 0.2994, 0.0735, 0.7753], ["Al", 0.5854, 0.0384, 0.688], ["Al", 0.7327, 0.6758, 0.6925], ["Al", 0.7305, 0.2714, 0.5949], ["O", 0.4553, 0.9451, 0.7032], ["Sr", 0.2449, 0.6776, 0.8403], ["O", 0.0968, 0.1362, 0.4668], ["N", 0.7267, 0.044, 0.7102], ["Al", 0.4841, 0.0016, 0.9489], ["O", 0.5829, 0.9576, 0.6446], ["O", 0.991, 0.5903, 0.825], ["Sr", 0.5843, 0.3615, 0.7725], ["N", 0.4363, 0.7161, 0.759], ["O", 0.7371, 0.2897, 0.691], ["Sr", 0.7014, 0.0507, 0.5251], ["O", 0.6143, 0.6301, 0.4509], ["Sr", 0.3562, 0.9482, 0.5689], ["Sr", 0.9539, 0.7864, 0.8103], ["O", 0.9778, 0.3915, 0.4597], ["O", 0.2359, 0.0341, 0.8592], ["O", 0.13, 0.1397, 0.683], ["Al", 0.1127, 0.8938, 0.5355], ["Al", 0.5868, 0.8003, 0.6401], ["Al", 0.5954, 0.2875, 0.6699], ["O", 0.2441, 0.8253, 0.9073], ["Al", 0.6833, 0.0467, 0.7632], ["N", 0.9247, 0.895, 0.6804], ["O", 0.8512, 0.2823, 0.9539], ["Al", 0.066, 0.4826, 0.8014], ["O", 0.0124, 0.7952, 0.5172], ["Sr", 0.8976, 0.9872, 0.6069], ["Al", 0.2649, 0.3782, 0.7749], ["N", 0.1381, 0.1862, 0.9657], ["O", 0.4875, 0.8625, 0.9688], ["Sr", 0.4104, 0.2321, 0.5959], ["O", 0.8514, 0.2688, 0.8301], ["O", 0.758, 0.4925, 0.493], ["O", 0.1012, 0.205, 0.6142], ["N", 0.7755, 0.728, 0.6453], ["Al", 0.7689, 0.3548, 0.8594], ["Al", 0.3302, 0.596, 0.7526], ["O", 0.1346, 0.8596, 0.8167], ["O", 0.7049, 0.2501, 0.8915], ["O", 0.3991, 0.6117, 0.5865], ["O", 0.1017, 0.9697, 0.6407], ["O", 0.7693, 0.2795, 0.4874], ["O", 0.9215, 0.1321, 0.6672], ["Al", 0.9162, 0.8491, 0.9103], ["Al", 0.0246, 0.3154, 0.738], ["Al", 0.9952, 0.2378, 0.8369], ["Al", 0.2647, 0.5978, 0.4766], ["Al", 0.2927, 0.2276, 0.9458], ["Al", 0.8221, 0.9124, 0.7171], ["O", 0.1507, 0.61, 0.4434], ["O", 0.0185, 0.0906, 0.8157], ["O", 0.9274, 0.4, 0.5402], ["O", 0.1709, 0.3039, 0.7441], ["Al", 0.7162, 0.8308, 0.7762], ["O", 0.7953, 0.1527, 0.5755], ["Al", 0.9287, 0.6026, 0.8727], ["O", 0.4871, 0.1091, 0.5381], ["Al", 0.8711, 0.834, 0.5128], ["Al", 0.8293, 0.4573, 0.5727], ["O", 0.221, 0.6855, 0.7341]]}, "definitions": "The barrier for holes is the channel's valence edge less the insulator's, and that for electrons is the insulator's conduction edge less the channel's. By our own rule, the glass's valence edge passes over one filled level for every 20 anions, which in oxides usually puts it 0.2 to 0.7 eV under the highest, and with nitrogen can put it further. Its conduction edge passes over up to as many empty levels that are spread over fewer than ten atoms.", "run_times": ["r²SCAN and HSE06 on the channel's crystal in our DFT code (8 atoms): 28 s on 16 vCPUs (AMD EPYC).", "melt, quench and vibrations of the glass with PET-MAD, 6 runs (125 atoms): 2,870 to 3,798 s each on 4 vCPUs (AMD EPYC).", "r²SCAN relaxation of the glass in our DFT code, 6 runs (125 atoms): 158 to 760 s each on 16 vCPUs (AMD EPYC, Intel Xeon).", "levels of the glass in our DFT code, once with HSE06 and twice with dielectric-dependent PBE0, 6 runs (125 atoms): 199 to 516 s each on 16 vCPUs (AMD EPYC, Intel Xeon).", "melt and quench of the insulator on the channel with PET-MAD, 10 runs (269 atoms): 1,172 to 1,693 s each on 16 vCPUs (AMD EPYC, Intel Xeon).", "r²SCAN relaxation of the stack in our DFT code, 10 runs (269 atoms): 198 to 366 s each on 16 vCPUs (AMD EPYC, Intel Xeon)."]}